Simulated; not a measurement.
{"formula": "TlAcMn2O6", "space_group": "Imm2", "property": "band gap", "method": {"name": "HSE06, without phonons or spin–orbit coupling", "program": "dft", "known_error": "In our tests HSE06 left no gap in two magnets that are measured to have one of about 1 eV or more."}, "notes": ["The calculation keeps the crystal's symmetry, so it could miss a gap that needs orbitals or charges to order, or atoms to pair.", "The remaining notes are on the crystal's structure and ground state.", "r²SCAN+U can choose the wrong magnetic order, or give one to a crystal that really has none."], "caution": "The crystal's structure or ground state is in some doubt; see the notes after the results.", "values": {"band_gap_eV": 0.0, "sizes_of_the_largest_moments_within_atomic_spheres_μB": {"Mn": 3.41}}, "structure": {"cell": {"a": 5.572, "b": 7.816, "c": 5.512}, "sites": [["Tl", "2a", 0, 0, 0], ["Mn", "4d", 0, 0.2517, 0.4849], ["Ac", "2b", 0, 0.5, 0.9828], ["O", "2a", 0, 0, 0.5804], ["O", "2b", 0, 0.5, 0.4311], ["O", "8e", 0.2381, 0.2106, 0.2228]], "relaxed_in": "r²SCAN+U (U = 1.7 eV on Mn)", "starting_structure": "a calculated one from the Alexandria database"}, "ground_state": {"method": "r²SCAN+U", "program": "dft", "energy_above_hull_meV_per_atom": 55, "band_gap_eV": 0.0, "band_gap_with_spin_orbit_eV": 0.0, "magnetic_order": "ferromagnetic", "kind_of_order_is_decided_in_this_method": false}, "notes_on_the_results": {"notes": ["Neither spin has a gap at the Fermi level in HSE06.", "The remaining notes are on the crystal's structure and ground state.", "The crystal comes out as a metal with its U, which suits insulators: a U favours moments, and an order of charges or orbitals that would open a gap can be missed."]}, "run_times": {"this_property": ["HSE06 single point with band energies, 2 runs (10 atoms, 5×5×5 k-mesh, bands at 8 k-points, spin-polarised): 2.1 to 2.9 min each on 16 vCPUs (Intel Xeon).", "PBEsol+U single point, 6 runs (10 atoms, 3×3×3 k-mesh, spin-polarised): 13 to 17 s each on 4 vCPUs (Intel Xeon), summing to 89 s.", "PBEsol+U search for the lowest filling of the orbitals (10 atoms, 3×3×3 k-mesh, spin-polarised, light settings): 9 s on 4 vCPUs (Intel Xeon).", "Together these used 85 vCPU-minutes."]}}